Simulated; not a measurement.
{"formula": "Ni12Pt3Al", "space_group": "P4/mmm", "property": "Bader charges", "method": {"name": "r²SCAN, with Bader's analysis of the density", "program": "our DFT code", "known_error": "In our tests on over 100 crystals, our DFT code's and VASP's mean charges of an element differed by 0.01 e in the median, and by about 0.3 e at most, in perchlorates, where our DFT code's match a calculation with all the electrons."}, "notes": ["Sites are numbered by element in the order of the structure's list, and are given only where an element's atoms differ by 0.05 e or more.", "A Bader charge is not an oxidation state: in a salt it's usually smaller, and in an alloy it also counts how the atoms share the space.", "Our own script averages the atoms' charges, and gives any maximum of the density on a bond between two like atoms of a non-metal or metalloid to those atoms.", "Electrons between the atoms, as in an electride, count as an atom's unless the density has a maximum there.", "The values leave out spin–orbit coupling.", "The remaining notes are on the crystal's structure and ground state.", "r²SCAN can give a metal moments that are too large, or that the real one lacks, and can choose the wrong order."], "values": {"mean_charges_e": {"Ni": 0.0, "Pt": -0.69, "Al": 2.01}, "charges_of_unlike_sites_e": {"Ni1": 0.24, "Ni2": -0.51, "Ni3": 0.22, "Ni4": 0.24, "Ni5": -0.27}, "mean_basin_volumes_Å3": {"Ni": 11.0, "Pt": 16.6, "Al": 5.2}}, "structure": {"cell": {"a": 3.606, "c": 14.347}, "sites": [["Ni", "1a", 0, 0, 0], ["Ni", "1b", 0, 0, 0.5], ["Ni", "2g", 0, 0, 0.2547], ["Ni", "4i", 0, 0.5, 0.1272], ["Ni", "4i", 0, 0.5, 0.3804], ["Pt", "1c", 0.5, 0.5, 0], ["Pt", "2h", 0.5, 0.5, 0.2527], ["Al", "1d", 0.5, 0.5, 0.5]], "relaxed_in": "r²SCAN", "starting_structure": "a calculated one from the Materials Project"}, "ground_state": {"method": "r²SCAN", "program": "our DFT code", "energy_above_hull_meV_per_atom": 39, "magnetic_order": "ferromagnetic"}, "run_times": {"this_property": ["Our DFT code, r²SCAN single point with Bader charges (16 atoms, 1,296 k-points, spin-polarised): 2.4 min on 16 vCPUs (Intel Xeon)."]}}